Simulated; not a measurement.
{"series": "Binding of Cl⁻, to give M(IV) with 6 × chloride, at a net charge of −2", "what_changes": "the element M", "about": "These values are gathered from the members' own records, and the series may have further members that aren't given here. A pair of members is compared in the methods that have both. The methods disagree on it if two put it in opposite orders, each by more than any stated margin, and it's otherwise too close to tell if one is within that margin. Signs are counted likewise. A percentage is null where the mean size is within the margin. Agreement between methods doesn't show that they're right.", "quantities": [{"quantity": "log₁₀ K of binding, with 12 outer waters", "methods_and_checks": ["Single points in def2-TZVPD and SMD water, with any CCSD(T) in a local approximation (DLPNO) and near its basis limit, on B3LYP-D4's structures and vibrations of the lowest forms that a learned potential proposed, at 25 °C. Any CCSD(T) has ωB97M-V's outer waters. All methods share their arrangements, which scatter by about 6 kJ/mol a solute, so small differences between members may be chance. Against 553 binding constants that were measured, or follow from measured constants, ωB97M-V's values with 12 outer waters were 2.5 powers of ten off on average (50% of their mean size), with a mean error of +1.8. The other methods' average misses were: PBE0-D3(BJ) 3.3, r²SCAN-D4 2.9, CCSD(T) 2.5 (on 131). Between like-charged cases that differ only in the ion or the ligand, the 2741 changes were off by 67% of their measured mean size, and 92% of the 1754 of a power of ten or more had the right sign. Within one oxidation state, the 2708 changes were off by 67% of their measured mean size, and 92% of the 1736 of a power of ten or more had the right sign. The check of ωB97M-V, whose marks were 2 powers of ten, 50% and 85%, was missed.", {"for": ["Ti"], "about": "The local approximation can err more for a metal's oxo ions than for other species. On seven such reactions it was within 0.04 eV of canonical CCSD(T) for four, and off by 1.0, 2.2 and 2.3 powers of ten for the rest, the last being for HMnO₄'s pKa with no outer waters, which it puts at −2.0 against the canonical −4.3 (about 50% off)."}], "members": [{"member": "Ti", "note": "[TiCl₅(H₂O)]⁻ + Cl⁻ ⇌ [TiCl₆]²⁻ + H₂O.", "ωB97M-V": -4.9, "PBE0-D3(BJ)": -5.1, "r²SCAN-D4": -6.3, "CCSD(T)": -3.2}, {"member": "Ge", "note": "[GeCl₅(H₂O)]⁻ + Cl⁻ ⇌ [GeCl₆]²⁻ + H₂O.", "ωB97M-V": -6.0, "PBE0-D3(BJ)": -6.5, "r²SCAN-D4": -8.2, "CCSD(T)": -5.2}, {"member": "Zr", "note": "[ZrCl₅(H₂O)]⁻ + Cl⁻ ⇌ [ZrCl₆]²⁻ + H₂O.", "ωB97M-V": -5.7, "PBE0-D3(BJ)": -6.4, "r²SCAN-D4": -6.5, "CCSD(T)": -4.8}, {"member": "Mo", "note": "[MoCl₅(H₂O)]⁻ + Cl⁻ ⇌ [MoCl₆]²⁻ + H₂O. Its record lists a doubt.", "ωB97M-V": -5.4, "PBE0-D3(BJ)": -6.1, "r²SCAN-D4": -6.8}, {"member": "Sn", "note": "[SnCl₅(H₂O)]⁻ + Cl⁻ ⇌ [SnCl₆]²⁻ + H₂O.", "ωB97M-V": -3.2, "PBE0-D3(BJ)": -2.9, "r²SCAN-D4": -4.4, "CCSD(T)": -2.5}, {"member": "Te", "note": "[TeCl₅]⁻ + Cl⁻ ⇌ [TeCl₆]²⁻.", "ωB97M-V": -0.1, "PBE0-D3(BJ)": 2.0, "r²SCAN-D4": 2.4, "CCSD(T)": 1.0}, {"member": "Hf", "note": "[HfCl₅(H₂O)]⁻ + Cl⁻ ⇌ [HfCl₆]²⁻ + H₂O.", "ωB97M-V": -6.3, "PBE0-D3(BJ)": -6.9, "r²SCAN-D4": -8.2, "CCSD(T)": -5.8}, {"member": "Pt", "note": "[PtCl₅(H₂O)]⁻ + Cl⁻ ⇌ [PtCl₆]²⁻ + H₂O.", "ωB97M-V": 0.4, "PBE0-D3(BJ)": -0.7, "r²SCAN-D4": -1.6, "CCSD(T)": 1.9}], "agreement": {"margin": 0.5, "all methods": {"on_each_member's_sign": {"agree": 6, "disagree": 1, "too_close_to_tell": 1}, "on_each_pair's_order": {"agree": 20, "disagree": 1, "too_close_to_tell": 7}}, "PBE0-D3(BJ) against ωB97M-V": {"on_each_member's_sign": {"agree": 6, "disagree": 0, "too_close_to_tell": 2}, "on_each_pair's_order": {"agree": 21, "disagree": 0, "too_close_to_tell": 7}, "mean_difference": -0.175, "mean_absolute_difference_as_percent_of_the_mean_size": 19.4, "mean_absolute_difference_in_changes_between_members_as_percent_of_their_mean_size": 34.4}, "r²SCAN-D4 against ωB97M-V": {"on_each_member's_sign": {"agree": 6, "disagree": 0, "too_close_to_tell": 2}, "on_each_pair's_order": {"agree": 22, "disagree": 0, "too_close_to_tell": 6}, "mean_difference": -1.05, "mean_absolute_difference_as_percent_of_the_mean_size": 41.9, "mean_absolute_difference_in_changes_between_members_as_percent_of_their_mean_size": 48.6}, "CCSD(T) against ωB97M-V": {"on_each_member's_sign": {"agree": 5, "disagree": 0, "too_close_to_tell": 2}, "on_each_pair's_order": {"agree": 18, "disagree": 0, "too_close_to_tell": 3}, "mean_difference": 1.03, "mean_absolute_difference_as_percent_of_the_mean_size": 27.1, "mean_absolute_difference_in_changes_between_members_as_percent_of_their_mean_size": 16.0}}}, {"quantity": "log₁₀ K of binding, with no outer waters", "methods_and_checks": ["Single points in def2-TZVPD and SMD water, with any CCSD(T) in a local approximation (DLPNO) and near its basis limit, on B3LYP-D4's structures and vibrations of the lowest forms that a learned potential proposed, at 25 °C. Each species' form was chosen by ωB97M-V, allowing for outer waters, and so needn't be its lowest without them, or in another method. Against 553 binding constants that were measured, or follow from measured constants, ωB97M-V's values with no outer waters were 9.3 powers of ten off on average (185% of their mean size), with a mean error of +9.3. The other methods' average misses were: PBE0-D3(BJ) 10.0, r²SCAN-D4 10.1, LC-ωPBE-D3(BJ) 10.4, CCSD(T) 9.1 (on 188). Between like-charged cases that differ only in the ion or the ligand, the 2741 changes were off by 121% of their measured mean size, and 93% of the 1754 of a power of ten or more had the right sign. Within one oxidation state, the 2708 changes were off by 120% of their measured mean size, and 93% of the 1736 of a power of ten or more had the right sign. The check of ωB97M-V, whose marks were 2 powers of ten, 50% and 85%, was missed.", {"for": ["Ti"], "about": "The local approximation can err more for a metal's oxo ions than for other species. On seven such reactions it was within 0.04 eV of canonical CCSD(T) for four, and off by 1.0, 2.2 and 2.3 powers of ten for the rest, the last being for HMnO₄'s pKa with no outer waters, which it puts at −2.0 against the canonical −4.3 (about 50% off)."}], "members": [{"member": "Ti", "note": "[TiCl₅(H₂O)]⁻ + Cl⁻ ⇌ [TiCl₆]²⁻ + H₂O.", "ωB97M-V": 2.0, "PBE0-D3(BJ)": 2.5, "r²SCAN-D4": 2.1, "LC-ωPBE-D3(BJ)": 2.3, "CCSD(T)": 3.7}, {"member": "Ge", "note": "[GeCl₅(H₂O)]⁻ + Cl⁻ ⇌ [GeCl₆]²⁻ + H₂O.", "ωB97M-V": 2.0, "PBE0-D3(BJ)": 2.7, "r²SCAN-D4": 2.4, "LC-ωPBE-D3(BJ)": 1.9, "CCSD(T)": 2.8}, {"member": "Zr", "note": "[ZrCl₅(H₂O)]⁻ + Cl⁻ ⇌ [ZrCl₆]²⁻ + H₂O.", "ωB97M-V": 4.5, "PBE0-D3(BJ)": 4.8, "r²SCAN-D4": 4.5, "LC-ωPBE-D3(BJ)": 5.0, "CCSD(T)": 5.5}, {"member": "Mo", "note": "[MoCl₅(H₂O)]⁻ + Cl⁻ ⇌ [MoCl₆]²⁻ + H₂O. Its record lists a doubt.", "ωB97M-V": 4.8, "PBE0-D3(BJ)": 5.2, "r²SCAN-D4": 4.7, "LC-ωPBE-D3(BJ)": 5.1}, {"member": "Sn", "note": "[SnCl₅(H₂O)]⁻ + Cl⁻ ⇌ [SnCl₆]²⁻ + H₂O.", "ωB97M-V": 5.2, "PBE0-D3(BJ)": 5.7, "r²SCAN-D4": 5.5, "LC-ωPBE-D3(BJ)": 5.3, "CCSD(T)": 5.9}, {"member": "Te", "note": "[TeCl₅]⁻ + Cl⁻ ⇌ [TeCl₆]²⁻.", "ωB97M-V": 4.4, "PBE0-D3(BJ)": 6.9, "r²SCAN-D4": 8.3, "LC-ωPBE-D3(BJ)": 3.5, "CCSD(T)": 5.5}, {"member": "Hf", "note": "[HfCl₅(H₂O)]⁻ + Cl⁻ ⇌ [HfCl₆]²⁻ + H₂O.", "ωB97M-V": 4.7, "PBE0-D3(BJ)": 5.0, "r²SCAN-D4": 4.6, "LC-ωPBE-D3(BJ)": 5.2, "CCSD(T)": 5.2}, {"member": "Pt", "note": "[PtCl₅(H₂O)]⁻ + Cl⁻ ⇌ [PtCl₆]²⁻ + H₂O.", "ωB97M-V": 8.8, "PBE0-D3(BJ)": 9.3, "r²SCAN-D4": 9.0, "LC-ωPBE-D3(BJ)": 8.8, "CCSD(T)": 10.3}], "agreement": {"margin": 0.5, "all methods": {"on_each_member's_sign": {"agree": 8, "disagree": 0}, "on_each_pair's_order": {"agree": 17, "disagree": 4, "too_close_to_tell": 7}}, "PBE0-D3(BJ) against ωB97M-V": {"on_each_member's_sign": {"agree": 8, "disagree": 0}, "on_each_pair's_order": {"agree": 18, "disagree": 1, "too_close_to_tell": 9}, "mean_difference": 0.713, "mean_absolute_difference_as_percent_of_the_mean_size": 15.7, "mean_absolute_difference_in_changes_between_members_as_percent_of_their_mean_size": 27.2}, "r²SCAN-D4 against ωB97M-V": {"on_each_member's_sign": {"agree": 8, "disagree": 0}, "on_each_pair's_order": {"agree": 18, "disagree": 1, "too_close_to_tell": 9}, "mean_difference": 0.587, "mean_absolute_difference_as_percent_of_the_mean_size": 14.0, "mean_absolute_difference_in_changes_between_members_as_percent_of_their_mean_size": 48.5}, "LC-ωPBE-D3(BJ) against ωB97M-V": {"on_each_member's_sign": {"agree": 8, "disagree": 0}, "on_each_pair's_order": {"agree": 18, "disagree": 0, "too_close_to_tell": 10}, "mean_difference": 0.0875, "mean_absolute_difference_as_percent_of_the_mean_size": 7.4, "mean_absolute_difference_in_changes_between_members_as_percent_of_their_mean_size": 21.4}, "CCSD(T) against ωB97M-V": {"on_each_member's_sign": {"agree": 7, "disagree": 0}, "on_each_pair's_order": {"agree": 14, "disagree": 0, "too_close_to_tell": 7}, "mean_difference": 1.04, "mean_absolute_difference_as_percent_of_the_mean_size": 23.1, "mean_absolute_difference_in_changes_between_members_as_percent_of_their_mean_size": 20.3}}}, {"quantity": "the product's shortest bond from the centre to that ligand, in Å", "methods_and_checks": ["B3LYP-D4 in C-PCM water, with no outer waters. Each species' form was chosen by ωB97M-V, allowing for outer waters, and so needn't be its lowest without them, or in another method."], "members": [{"member": "Ti", "note": "In [TiCl₆]²⁻.", "B3LYP-D4": 2.374}, {"member": "Ge", "note": "In [GeCl₆]²⁻.", "B3LYP-D4": 2.349}, {"member": "Zr", "note": "In [ZrCl₆]²⁻.", "B3LYP-D4": 2.502}, {"member": "Mo", "note": "In [MoCl₆]²⁻.", "B3LYP-D4": 2.418}, {"member": "Sn", "note": "In [SnCl₆]²⁻.", "B3LYP-D4": 2.49}, {"member": "Te", "note": "In [TeCl₆]²⁻.", "B3LYP-D4": 2.598}, {"member": "Hf", "note": "In [HfCl₆]²⁻.", "B3LYP-D4": 2.498}, {"member": "Pt", "note": "In [PtCl₆]²⁻.", "B3LYP-D4": 2.373}]}]}